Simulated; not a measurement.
{"formula": "CaSn2S5", "space_group": "Pmmn", "property": "electronic permittivity and Born charges", "method": {"name": "HSE06 perturbation theory, with the ions held, on the structure from r²SCAN+rVV10", "program": "dft", "known_error": "In our tests of HSE06 on 19 crystals without moments, the electronic permittivity was typically 2% from the measured one, and at worst 35% too low."}, "notes": ["The indices and the reflectance, at normal incidence, hold well below the gap and above the vibrations, and the polarisability is by Clausius and Mossotti's relation. A single permittivity is a mean over directions, and the single index and the reflectance follow from the mean electronic permittivity. The principal indices are listed lowest first, and the birefringence is their spread.", "Tensors have x along a and y in the plane of a and b, and a Born tensor is that of the atom at its site's listed position, with a row for each direction of the field. An element's sites are numbered in the structure's order.", "The structure's stability wasn't tested in HSE06.", "The values leave out spin–orbit coupling.", "The remaining notes are on the crystal's structure and ground state.", "The gap in r²SCAN+rVV10 is typically 20 to 30% too narrow, by our tests."], "caution": "Some of these results are doubtful; see the notes after them.", "values": {"electronic_permittivity": 4.9, "refractive_index": 2.21, "principal_refractive_indices": [2.172, 2.206, 2.263], "birefringence": 0.09, "reflectance_below_the_gap": 0.143, "electronic_polarisability_Å3_per_formula_unit": 28.9, "electronic_permittivity_tensor": [[5.12, 0, 0], [0, 4.72, 0], [0, 0, 4.87]], "born_charges_e": [{"site": "Ca", "mean": 2.35, "tensor": [[2.67, 0, 0], [0, 1.81, 0], [0, 0, 2.57]]}, {"site": "Sn", "mean": 3.11, "tensor": [[3.57, 0, 0], [0, 3.27, -0.49], [0, -0.35, 2.48]]}, {"site": "S1", "mean": -2.01, "tensor": [[-1.28, 0, 0], [0, -2.75, 0], [0, 0, -2.01]]}, {"site": "S2", "mean": -1.71, "tensor": [[-2.78, 0, 0], [0, -1.46, -0.1], [0, -0.01, -0.89]]}, {"site": "S3", "mean": -1.57, "tensor": [[-1.49, 0, 0], [0, -1.35, -0.36], [0, -0.51, -1.87]]}]}, "structure": {"origin_choice": 2, "cell": {"a": 3.815, "b": 17.381, "c": 6.462}, "sites": [["Ca", "2a", 0.25, 0.25, 0.0327], ["Sn", "4e", 0.25, 0.6245, 0.4892], ["S", "2b", 0.25, 0.75, 0.303], ["S", "4e", 0.25, 0.066, 0.6835], ["S", "4e", 0.25, 0.6396, 0.8456]], "relaxed_in": "r²SCAN+rVV10", "starting_structure": "a calculated one from the Alexandria database"}, "ground_state": {"method": "r²SCAN+rVV10", "program": "dft", "energy_above_hull_meV_per_atom": 125, "magnetic_order": "none"}, "notes_on_the_results": {"notes": ["Those differ slightly, which adds to the error of any difference between the runs, and can by itself fail a check.", "The field's k-mesh was a little too coarse. So HSE06's response is corrected by two thirds of the change that r²SCAN shows from that mesh to a converged one, since HSE06's electronic permittivity changed by about that share in our tests. Uncorrected, the mean electronic permittivity is 4.82.", "Light that passes straight through the layers has indices of 2.206 and 2.263, which differ by 0.057.", "The remaining notes are on the crystal's structure and ground state.", "Another structure of this formula, one from the Materials Project in space group Pbam, lies 48 meV per atom below the crystal."]}, "run_times": {"this_property": ["HSE06 single point (16 atoms, 15 k-points): 20 s on 16 vCPUs (Intel Xeon).", "HSE06 DFPT permittivity and Born charges with their ground state (16 atoms, 15 k-points): 9.7 min on 32 vCPUs (Intel Xeon).", "r²SCAN DFPT permittivity and Born charges with their ground state (16 atoms, 15 k-points): 62 s on 16 vCPUs (Intel Xeon).", "r²SCAN DFPT permittivity and Born charges with their ground state (16 atoms, 36 k-points, 180-point k-mesh for the density and further k-points of its own for the field's response): 2.1 min on 16 vCPUs (Intel Xeon).", "Together these used 6.1 vCPU-hours."]}}